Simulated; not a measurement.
{"formula": "Ba4OF6", "space_group": "P6_3mc", "property": "elastic stiffness", "method": {"name": "r²SCAN, from the stresses under strains of about 1% with the atoms relaxed, at 0 K", "program": "dft", "known_error": "In our tests of r²SCAN on semiconductors and insulators without moments, the bulk modulus was typically 6% from the measured one (167 crystals), and the shear modulus 4%, mostly too high (57)."}, "notes": ["The constants are the independent ones, in Voigt's notation, with x along a and y in the plane of a and b.", "The first three moduli are a polycrystal's, as Hill's means of Reuss's and Voigt's bounds, and they give the sound speeds and the Debye temperature. The hydrostatic bulk modulus is a single crystal's, in the limit of zero pressure. The minimum conductivity is Cahill's estimate of what vibrations alone would carry in the same solid fully disordered, at high temperature, and isn't the crystal's.", "An elastically stable crystal can still have unstable vibrations.", "The remaining notes are on the crystal's structure and ground state.", "The gap of a halide in r²SCAN is typically 25 to 35% too narrow, by our tests."], "caution": "Some of these results are doubtful; see the notes after them.", "structure": {"cell": {"a": 8.822, "c": 6.568}, "sites": [["Ba", "2b", "1/3", "2/3", 0], ["Ba", "6c", 0.1836, 0.8164, 0.4858], ["O", "2b", "1/3", "2/3", 0.3734], ["F", "6c", 0.1502, 0.8498, 0.079], ["F", "6c", 0.4677, 0.5323, 0.7436]], "relaxed_in": "r²SCAN", "starting_structure": "a calculated one from the Alexandria database"}, "values": {"bulk_modulus_GPa": 44.7, "shear_modulus_GPa": 8.6, "young_modulus_GPa": 24.4, "poisson_ratio": 0.41, "elastically_stable": true, "elastic_constants_GPa": {"C11": 67.3, "C12": 59.1, "C13": 30.8, "C33": 48.5, "C44": 13.0}, "density_g_per_cm3": 5.1, "hydrostatic_bulk_modulus_GPa": 42.3, "bulk_modulus_bounds_GPa": [42.3, 47.2], "shear_modulus_bounds_GPa": [7.1, 10.2], "universal_anisotropy_index": 2.3, "bulk_over_shear_modulus": 5.17, "young_moduli_along_x_y_z_GPa": [15.0, 15.0, 33.5], "linear_compressibilities_along_x_y_z_per_TPa": [4.18, 4.18, 15.3], "longitudinal_sound_speed_km_per_s": 3.32, "transverse_sound_speed_km_per_s": 1.3, "mean_sound_speed_km_per_s": 1.48, "debye_temperature_K": 162, "minimum_lattice_thermal_conductivity_W_per_m_K": 0.45}, "ground_state": {"method": "r²SCAN", "program": "dft", "energy_above_hull_meV_per_atom": 55, "magnetic_order": "none"}, "notes_on_the_results": {"notes": ["The crystal is so anisotropic that its polycrystal's shear modulus, and what follows from that, is only a rough guide.", "The remaining notes are on the crystal's structure and ground state.", "Another structure of this formula, one from the Materials Project in space group P4_2/nmc, lies 30 meV per atom below the crystal."]}, "run_times": {"this_property": ["r²SCAN relaxation in a fixed cell for the elastic constants, 5 runs (22 atoms, 80 k-points): from 14 s to 78 s (both of those: 5 steps) on 16 vCPUs, summing to 3.8 min."]}}